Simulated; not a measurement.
{"material": "amorphous Ge₁₈Ga₁₄Se₆₈", "nominal_atomic_percent": {"Ga": 14.0, "Ge": 18.0, "Se": 68.0}, "how_its_cells_were_made": "A learned potential (a NEP) cooled 6 melts of about 100 atoms (starting temperature 1200 K) at 0.7 K/ps, under 0.3 GPa, and another, PET-MAD, annealed them. VASP, in r²SCAN+rVV10 without spin, then relaxed each glass's atoms and volume at 0 K. The melts were cooled under a load, which was chosen to bring six trial glasses near their measured densities. So fast a quench leaves more disorder than a real glass has, and the composition may really crystallise or unmix.", "cell": "Number 2 of 6. One cell's values scatter about the glass's.", "atoms_in_the_cell": {"Ga": 14, "Ge": 18, "Se": 68}, "structure": {"method": "A learned potential's quench, last relaxed in r²SCAN+rVV10 by our DFT code.", "cubic_cell_side_angstrom": 14.463, "positions_angstrom": {"Ga": [[1.67, 10.43, 14.07], [14.26, 10.74, 5.05], [0.47, 9.52, 11.13], [5.46, 6.93, 5.09], [13.38, 13.62, 0.04], [14.06, 6.05, 10.53], [8.17, 6.03, 7.89], [13.46, 10.82, 1.93], [7.26, 8.46, 2.2], [10.33, 1.41, 13.0], [7.15, 0.79, 10.83], [2.53, 12.38, 2.81], [12.4, 5.52, 13.94], [8.71, 13.27, 12.97]], "Ge": [[6.27, 2.42, 2.83], [8.17, 10.0, 11.59], [5.55, 10.81, 4.24], [5.28, 14.39, 4.12], [5.05, 5.32, 7.66], [1.45, 4.33, 12.31], [4.52, 3.16, 10.66], [4.02, 14.27, 9.39], [5.8, 11.77, 11.16], [5.96, 5.14, 1.46], [10.15, 1.76, 6.42], [8.6, 8.94, 5.61], [13.17, 10.67, 8.47], [13.87, 2.2, 0.06], [11.13, 11.68, 4.95], [11.38, 8.62, 10.68], [13.79, 1.8, 7.27], [12.85, 4.26, 5.16]], "Se": [[0.61, 0.53, 8.83], [2.52, 9.24, 12.26], [11.06, 4.95, 12.05], [0.35, 11.53, 9.83], [1.64, 2.67, 13.95], [10.83, 3.16, 4.64], [9.56, 3.62, 13.28], [0.18, 6.31, 12.92], [6.16, 9.17, 5.98], [6.24, 0.09, 8.7], [0.31, 3.33, 4.11], [1.36, 9.34, 6.08], [2.48, 14.38, 7.53], [9.21, 7.88, 11.27], [0.61, 9.23, 1.28], [9.51, 0.14, 11.01], [12.91, 9.12, 12.4], [8.4, 2.54, 7.84], [7.62, 11.37, 9.7], [6.62, 0.16, 2.16], [6.28, 13.65, 12.6], [6.89, 10.83, 2.32], [9.55, 11.07, 13.13], [13.38, 6.99, 2.66], [5.79, 12.67, 5.67], [9.65, 4.33, 8.7], [1.12, 7.81, 9.38], [3.97, 3.37, 8.34], [5.95, 9.78, 12.44], [11.68, 7.24, 1.04], [13.02, 12.19, 6.63], [14.21, 0.59, 1.72], [12.42, 6.55, 4.77], [12.08, 6.74, 9.39], [6.77, 3.08, 11.37], [0.99, 12.71, 13.33], [3.0, 0.05, 3.68], [3.32, 10.26, 3.63], [11.88, 11.95, 0.67], [4.39, 3.42, 1.72], [12.24, 9.78, 3.93], [7.9, 4.1, 2.33], [6.23, 6.58, 9.24], [3.32, 1.17, 11.21], [10.91, 13.75, 3.81], [3.69, 12.05, 10.19], [9.6, 7.86, 7.38], [9.03, 7.78, 3.66], [8.11, 7.42, 0.21], [9.09, 0.07, 5.07], [3.67, 5.05, 11.91], [13.54, 4.16, 7.42], [11.0, 10.48, 9.23], [6.22, 6.27, 13.87], [11.72, 0.82, 7.91], [0.19, 12.42, 3.41], [14.28, 1.24, 5.03], [5.82, 2.0, 5.13], [12.81, 0.88, 12.75], [9.06, 11.27, 5.93], [3.47, 6.39, 6.26], [14.11, 8.38, 7.58], [2.94, 12.46, 0.31], [0.33, 3.81, 10.32], [12.59, 3.8, 1.08], [9.39, 0.17, 0.31], [5.19, 7.16, 2.7], [6.86, 5.13, 5.95]]}}, "density": {"method": "The volume that VASP's r²SCAN+rVV10 gave after the learned potential's quench.", "known_error": "It was about 4% under the measured density in 32 chalcogenide glasses and films.", "g_per_cm3": 4.2}, "thermal_conductivity": {"method": "Calculated by the harmonic theory of Allen and Feldman, in r²SCAN+rVV10 without spin, by our plane-wave PAW DFT code. That relaxed the cell's atoms again at its volume, to 0.003 eV/Å, and found its force constants by perturbation theory, at 420 eV and Γ. They were interpolated to 4×4×4 wavevectors, with the long-ranged forces of the Born charges. A mode's diffusivity sums its couplings to the others by the heat flux, and we gave that sum's delta function a Gaussian's standard deviation of 0.42 meV, which is four spacings of the lower half of the modes. The modes have Bose–Einstein statistics, and the structure is frozen at every temperature. Anharmonicity, the long free paths of sound waves, any electrons' heat and a film's interfaces are left out.", "known_error": "It usually reads low, and it failed its check on changes. For about 35 chalcogenide glasses and films at room temperature, it gave a median of about 0.75 of the measured value, and 0.6 to 1.15 for eight in ten. Most bulk selenides read about 0.7, as did Ge₂Sb₂Te₅, the best-measured film, while one laboratory's films and two Te-rich glasses mostly read high. It followed the changes among bulk Ge–Ga–Se glasses, but among like tellurides it did worse than assuming none. Other temperatures are unchecked, and many such glasses soften or crystallise below 600 K.", "at_300_k_w_per_m_k": 0.151, "along_x_y_and_z_at_300_k_w_per_m_k": [0.148, 0.184, 0.12], "by_temperature_w_per_m_k": {"100 K": 0.132, "150 K": 0.142, "200 K": 0.147, "250 K": 0.149, "300 K": 0.151, "400 K": 0.152, "500 K": 0.153, "600 K": 0.153}}, "dielectric_response": {"method": "Perturbation theory in r²SCAN+rVV10 by our DFT code, on one shifted k-point, with the ions' part from the harmonic modes at Γ. One soft mode can dominate that part in a cell.", "known_error": "These weren't checked against measurements, and defect levels in a quenched cell's gap can inflate them. In 99 chalcogenide cells the electronic constant was a median 6% above that of a method in VASP, and the static one 9%.", "electronic_dielectric_constant": 6.09, "static_dielectric_constant": 8.58, "mean_born_charges_e": {"Ga": 2.23, "Ge": 2.38, "Se": -1.09}}, "run_times": ["r²SCAN+rVV10 relaxation, perturbation theory with a field and Allen–Feldman sums in our DFT code (100 atoms): 3,840 s on 16 vCPUs (AMD EPYC)."]}